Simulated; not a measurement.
{"formula": "NaSr2SbBr8", "space_group": "P2/m", "property": "Mössbauer parameters", "of": {"nucleus": "121Sb"}, "method": {"name": "r²SCAN+rVV10", "program": "dft", "known_error": "In our tests its isomer shifts missed 16 measured ones by 0.5 mm/s on average, and its quadrupole couplings missed 83 measured ones of various elements, three of them Sb's, by 10% in the median."}, "notes": ["The parameters are for atoms at rest. Velocities are for the γ ray of 37.13 keV. The coupling is eQVzz, for the ground level's tabulated quadrupole moment Q of −543 mb (Stone, IAEA, INDC(NDS)-0833, 2021).", "The isomer shift is against InSb, from the density at the nucleus by a straight line that is fitted to the measured shifts of 16 sites. In our tests that line put InSb itself at +0.47 mm/s, and not at zero. How well it ranks similar crystals hasn't been tested.", "Spin–orbit coupling is left out, which can move the gradients at and beside Sb. In our tests it moved some heavy elements' by next to nothing, and Bi's in Bi₂Se₃ by over half.", "The remaining notes are on the crystal's structure and ground state.", "The gap of a halide in r²SCAN+rVV10 is typically 25 to 35% too narrow, by our tests.", "With spin–orbit coupling a gap in r²SCAN+rVV10 is usually too narrow, so it needn't be nearer the real one than the gap without."], "structure": {"cell": {"a": 6.63, "b": 8.956, "c": 6.949, "beta": 90.74}, "sites": [["Na", "1a", 0, 0, 0], ["Sr", "2l", 0.5, 0.2442, 0.5], ["Sb", "1b", 0, 0.5, 0], ["Br", "2m", 0.2478, 0, 0.3382], ["Br", "2n", 0.2353, 0.5, 0.3441], ["Br", "4o", 0.2385, 0.267, 0.8582]], "relaxed_in": "r²SCAN+rVV10", "starting_structure": "a calculated one from the Alexandria database"}, "values": {"sites": {"Sb": {"isomer_shift_mm_per_s": -9.82, "quadrupole_coupling_mm_per_s": -2.65, "Vzz_1e21_V_per_m2": 6.04, "asymmetry": 0.02, "Vzz_axis": "towards a neighbouring Br"}}}, "ground_state": {"method": "r²SCAN+rVV10", "program": "dft", "energy_above_hull_meV_per_atom": 61, "magnetic_order": "none"}, "notes_on_the_results": {"notes": ["By Löwdin's projections, Sb's valence shell holds 1.96 s and 2.06 p electrons, of which the p orbital along the axis of Vzz holds 0.67 electrons, and the two across it 0.70 each on average. These counts move charge from anions to cations, so they compare only between sites with like neighbours, and to about 0.03 electron. In our tests an imbalance of under 0.2 electron followed the gradient poorly. In a few test crystals an s electron was worth about −19 mm/s of shift, and a p electron +1."]}, "run_times": {"this_property": ["r²SCAN+rVV10 single point with electric field gradients (12 atoms, 96 k-points): 16 s on 16 vCPUs (Intel Xeon).", "r²SCAN+rVV10 single point (12 atoms, 96 k-points): 13 s on 16 vCPUs (Intel Xeon).", "Together these used 7.7 vCPU-minutes."]}}